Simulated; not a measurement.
{"formula": "Cr3Ga4", "space_group": "C2/m", "property": "altermagnetism and spin splitting", "method": {"name": "r²SCAN", "program": "dft", "known_error": "Its classing of a given order agreed with a second analysis for all 137 antiferromagnets in our tests, so it is as sure as the calculated order and structure."}, "notes": ["These values belong to the calculated collinear order, which may well not be the real one, and another order would have others.", "The remaining notes are on the crystal's structure and ground state.", "r²SCAN puts the magnetic metals Cr, Fe and Co too low in energy beside many of their compounds, so one that has been made can seem unstable, most of all where that element is among its competing phases.", "r²SCAN can give a metal moments that are too large, or that the real one lacks, and can choose the wrong order.", "r²SCAN's large moments on Cr made several metals' volumes over 5% too large in our tests."], "caution": "The crystal's structure or ground state is in some doubt; see the notes after the results.", "structure": {"cell": {"a": 10.493, "b": 7.911, "c": 8.192, "beta": 106.8}, "sites": [["Cr", "2a", 0, 0, 0], ["Cr", "4i", 0.2344, 0, 0.6443], ["Cr", "4i", 0.5073, 0, 0.6925], ["Cr", "8j", 0.1373, 0.2014, 0.8401], ["Ga", "4i", 0.0494, 0, 0.3497], ["Ga", "4i", 0.2572, 0, 0.1025], ["Ga", "8j", 0.1077, 0.2853, 0.1488], ["Ga", "8j", 0.1408, 0.2989, 0.5335]], "relaxed_in": "r²SCAN", "starting_structure": "a measured one from the Crystallography Open Database"}, "values": {"is_altermagnet": false, "largest_spin_moment_within_a_sphere_μB": 3.07}, "ground_state": {"method": "r²SCAN", "program": "dft", "energy_above_hull_meV_per_atom": 49, "magnetic_order": "antiferromagnetic"}, "notes_on_the_results": {"notes": ["In the calculated order, spins are opposed in all of the Cr2–Cr4 pairs at 2.66 Å and in all of the Cr1–Cr4 pairs at 2.72 Å. An element's sites are numbered as they come in the structure. The real crystal's pattern can be another.", "It isn't an altermagnet, since a translation takes one spin's atoms to the other's, which makes the two spins' bands the same at every k-point. None of the orders that were searched is one.", "The remaining notes are on the crystal's structure and ground state.", "Its volume ends 7% larger than in the measured structure from which it began, which is beyond the usual error."]}}